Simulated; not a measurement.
{"formula": "La3Fe", "space_group": "P-1", "property": "Bader charges", "method": {"name": "r²SCAN, with Bader's analysis of the density", "program": "our DFT code", "known_error": "In our tests on over 100 crystals, our DFT code's and VASP's mean charges of an element differed by 0.01 e in the median, and by about 0.3 e at most, in perchlorates, where our DFT code's match a calculation with all the electrons."}, "notes": ["Sites are numbered by element in the order of the structure's list, and are given only where an element's atoms differ by 0.05 e or more.", "A Bader charge is not an oxidation state: in a salt it's usually smaller, and in an alloy it also counts how the atoms share the space.", "Our own script averages the atoms' charges, and gives any maximum of the density on a bond between two like atoms of a non-metal or metalloid to those atoms.", "Electrons between the atoms, as in an electride, count as an atom's unless the density has a maximum there.", "The remaining notes are on the crystal's structure and ground state.", "r²SCAN puts the magnetic metals Cr, Fe and Co too low in energy beside many of their compounds, so one that has been made can seem unstable, most of all where that element is among its competing phases."], "caution": "The crystal's structure or ground state is in some doubt; see the notes after the results.", "values": {"mean_charges_e": {"La": 0.46, "Fe": -1.38}, "charges_of_unlike_sites_e": {"La1": 0.55, "La2": 0.38, "La3": 0.45}, "mean_basin_volumes_Å3": {"La": 33.5, "Fe": 23.1}}, "structure": {"cell": {"a": 3.918, "b": 6.751, "c": 9.774, "alpha": 89.93, "beta": 97.12, "gamma": 105.41}, "sites": [["La", "2i", 0.2732, 0.2012, 0.3995], ["La", "2i", 0.0642, 0.7122, 0.2488], ["La", "2i", 0.5793, 0.8019, 0.9397], ["Fe", "2i", 0.1935, 0.0352, 0.7204]], "relaxed_in": "r²SCAN", "starting_structure": "a calculated one from the Alexandria database"}, "ground_state": {"method": "r²SCAN", "program": "our DFT code", "energy_above_hull_meV_per_atom": 185, "magnetic_order": "none"}, "notes_on_the_results": {"notes": ["The remaining notes are on the crystal's structure and ground state.", "The crystal's relaxation moved far from the starting structure.", "Another structure of this formula, one built by analogy with a form of La₃Ni, in space group Pnma, lies 36 meV per atom below the crystal."]}, "run_times": {"this_property": ["Our DFT code, r²SCAN single point with Bader charges (8 atoms, 396 k-points): 36 s on 16 vCPUs (Intel Xeon)."]}}